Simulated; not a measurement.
{"formula": "Er(OH)3", "space_group": "P6_3/m", "property": "electric field gradients and quadrupole couplings", "method": {"name": "r²SCAN", "program": "our DFT code", "known_error": "In our tests on 74 crystals, 83 quadrupole couplings of various elements lay typically 10% from the measured ones, and within 25% four times in five, though small ones can be far off."}, "notes": ["The gradients are for atoms at rest. Vzz is the tensor's principal value of largest size. A coupling is the size of eQVzz/h, for the isotope's tabulated quadrupole moment Q (Stone, IAEA, INDC(NDS)-0833, 2021).", "Our tests had no ²H. Where water or a CH₃, NH₃ or NH₄ group turns, a measured coupling is an average, and can be far smaller.", "Any hyperfine field from the 4f moments of Er is left out.", "The remaining notes are on the crystal's structure and ground state.", "Er is calculated as trivalent, with its 4f electrons held in the core, so their moment and levels are left out. Its PAW file is pslibrary's, regenerated with an added f projector that was set by agreement with VASP.", "The gap in r²SCAN is usually too narrow, but the 4f levels that are left out, above all Pr's and Tb's, can really lie inside a wide gap, and make the real one narrower still."], "caution": "The crystal's structure or ground state is in some doubt; see the notes after the results.", "values": {"sites": {"Er": {"Vzz_1e21_V_per_m2": null}, "O": {"Vzz_1e21_V_per_m2": 12.7, "asymmetry": 0.05, "Vzz_axis": "at right angles to c (towards a neighbouring H)", "isotope": "17O", "quadrupole_coupling_size_MHz": 7.83, "highest_NQR_line_MHz": 2.35}, "H": {"Vzz_1e21_V_per_m2": 4.5, "asymmetry": 0.01, "isotope": "2H", "quadrupole_coupling_size_MHz": 0.311, "highest_NQR_line_MHz": 0.234}}}, "structure": {"cell": {"a": 6.216, "c": 3.474}, "sites": [["Er", "2c", "1/3", "2/3", 0.25], ["O", "6h", 0.3968, 0.0848, 0.25], ["H", "6h", 0.277, 0.1397, 0.25]], "relaxed_in": "r²SCAN", "starting_structure": "a measured one from the Crystallography Open Database"}, "ground_state": {"method": "r²SCAN", "program": "our DFT code", "energy_above_hull_meV_per_atom": 0, "magnetic_order_without_4f_moments": "none"}, "notes_on_the_results": {"notes": ["In 10²¹ V/m², Vzz comes out as −10.0 (asymmetry 0.00) at Er. That isn't given as a value, since the 4f electrons are frozen as a round shell, which leaves out their own gradient.", "Among the atoms of O, Vzz lies along 3 different directions.", "By Löwdin's projections, O's p orbital along the axis of Vzz holds 1.47 electrons, and the two across it 1.79 each on average. These counts move charge from anions to cations, so they compare only between sites with like neighbours, and to about 0.03 electron. In our tests such counts followed large changes of a gradient, but not always those of about 10%.", "The remaining notes are on the crystal's structure and ground state.", "Learned potentials relaxed some other structures of this formula and put them higher, and DFT didn't calculate them, so one may still be lower."]}, "run_times": {"this_property": ["Our DFT code, r²SCAN single point with electric field gradients (14 atoms, 396 k-points): 8 s on 4 vCPUs (AMD EPYC).", "Our DFT code, r²SCAN single point (14 atoms, 396 k-points): 7 s on 4 vCPUs (AMD EPYC).", "Together these used 60 vCPU-seconds."]}}